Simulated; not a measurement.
{"formula": "BaCo2Ga2", "space_group": "Fddd", "property": "electric field gradients and quadrupole couplings", "method": {"name": "r²SCAN", "program": "dft", "known_error": "In our tests on 74 crystals, none a known magnet or with a U, 83 quadrupole couplings lay typically 10% from the measured ones, but small ones can be far off, and in four salts with nearly degenerate d orbitals Fe's Mössbauer splittings were mostly 1.6 to 3 times too large."}, "notes": ["The gradients are for atoms at rest. Vzz is the tensor's principal value of largest size. A coupling is the size of eQVzz/h, for the isotope's tabulated quadrupole moment Q (Stone, IAEA, INDC(NDS)-0833, 2021).", "The gradients are those of the magnetic state, whose order, uneven filling of the orbitals or slight distortion can give a site a gradient or an asymmetry that the structure's symmetry forbids. Where it makes a site's atoms differ, the largest is given. An NQR line leaves out the hyperfine field of that order, which would split it.", "The remaining notes are on the crystal's structure and ground state.", "r²SCAN puts the magnetic metals Cr, Fe and Co too low in energy beside many of their compounds, so one that has been made can seem unstable, most of all where that element is among its competing phases.", "r²SCAN can give a metal moments that are too large, or that the real one lacks, and can choose the wrong order."], "caution": "Some of these results are doubtful; see the notes after them.", "structure": {"origin_choice": 2, "cell": {"a": 6.137, "b": 10.593, "c": 12.384}, "sites": [["Ba", "8a", 0.125, 0.125, 0.125], ["Co", "16g", 0.125, 0.125, 0.5081], ["Ga", "16f", 0.125, 0.445, 0.125]], "relaxed_in": "r²SCAN", "starting_structure": "a guess, made by putting other elements into a known structure and scaling its cell"}, "values": {"sites": {"Ba": {"Vzz_1e21_V_per_m2": 9.69, "asymmetry": 0.59, "isotope": "137Ba", "quadrupole_coupling_size_MHz": 55.3, "highest_NQR_line_MHz": 29.2}, "Co": {"Vzz_1e21_V_per_m2": -3.32, "asymmetry": 0.8, "isotope": "59Co", "quadrupole_coupling_size_MHz": 33.7, "highest_NQR_line_MHz": 6.73}, "Ga": {"Vzz_1e21_V_per_m2": 10.9, "asymmetry": 0.53, "Vzz_axis": "at 84° to its shortest bond (to Co)", "isotope": "69Ga", "quadrupole_coupling_size_MHz": 45.1, "highest_NQR_line_MHz": 23.6}}}, "ground_state": {"method": "r²SCAN", "program": "dft", "energy_above_hull_meV_per_atom": 248, "magnetic_order": "antiferromagnetic"}, "notes_on_the_results": {"notes": ["By Löwdin's projections, Ga's p orbital along the axis of Vzz holds 0.67 electrons, and the two across it 0.85 each on average. These counts move charge from anions to cations, so they compare only between sites with like neighbours, and to about 0.03 electron. In our tests an imbalance of under 0.2 electron followed the gradient poorly.", "At Ba and Co, a coarser mesh of k-points may change the gradient by up to a quarter, or by 0.04 × 10²¹ V/m² where it is small."]}, "run_times": {"this_property": ["r²SCAN single point with electric field gradients, 2 runs (10 atoms, spin-polarised): 2.6 min (1,024 k-points) and 4.6 min (2,000 k-points) on 16 vCPUs (AMD EPYC).", "r²SCAN single point (10 atoms, 432 k-points, spin-polarised): 75 s on 16 vCPUs (AMD EPYC).", "Together these used 2.3 vCPU-hours."]}}